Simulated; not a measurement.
{"formula": "Pd7AgP2", "space_group": "I4/mmm", "property": "electric field gradients and quadrupole couplings", "method": {"name": "r²SCAN", "program": "dft", "known_error": "In our tests on 74 crystals, 83 quadrupole couplings of various elements lay typically 10% from the measured ones, and within 25% four times in five, though small ones can be far off."}, "notes": ["The gradients are for atoms at rest. Vzz is the tensor's principal value of largest size. A site's number counts its element's sites in the structure's order."], "caution": "Some of these results are doubtful; see the notes after them.", "structure": {"cell": {"a": 3.954, "c": 19.572}, "sites": [["Pd", "2a", 0, 0, 0], ["Pd", "4d", 0, 0.5, 0.25], ["Pd", "8g", 0, 0.5, 0.1059], ["Ag", "2b", 0, 0, 0.5], ["P", "4e", 0, 0, 0.1712]], "relaxed_in": "r²SCAN", "starting_structure": "a calculated one from the Alexandria database"}, "values": {"sites": {"Pd1": {"Vzz_1e21_V_per_m2": null}, "Pd2": {"Vzz_1e21_V_per_m2": null}, "Pd3": {"Vzz_1e21_V_per_m2": null}, "Ag": {"Vzz_1e21_V_per_m2": 0.31, "asymmetry": 0.0, "Vzz_axis": "along c"}, "P": {"Vzz_1e21_V_per_m2": 0.04}}}, "ground_state": {"method": "r²SCAN", "program": "dft", "energy_above_hull_meV_per_atom": 53, "magnetic_order": "none"}, "notes_on_the_results": {"notes": ["In 10²¹ V/m², Vzz comes out as +0.25 (asymmetry 0.00) at Pd1, −1.77 (asymmetry 0.00) at Pd2 and −2.13 (asymmetry 0.92) at Pd3. That isn't given as a value, since it's what is left of large parts that cancel, on which our codes have disagreed.", "By Löwdin's projections, Ag's d orbitals hold 9.85 electrons, and dxy + dx²−y² − (dxz + dyz)/2 − dz² is 0.00, with z along the axis of Vzz. These counts move charge from anions to cations, so they compare only between sites with like neighbours, and to about 0.03 electron. A positive imbalance makes Vzz more positive, but uneven p orbitals, which aren't counted, often outweigh it.", "At P, a coarser mesh of k-points may change the gradient by up to a quarter, or by 0.04 × 10²¹ V/m² where it is small.", "At P the asymmetry comes out as 0.00. Only Vzz is given as a value, and it shows only that the gradient is near zero, since in a metal so small a one may be mostly the k-mesh's noise.", "Where the asymmetry is near 1, Vzz's sign and axis say little."]}, "run_times": {"this_property": ["r²SCAN single point with electric field gradients, 2 runs (10 atoms): 17 s (2,700 k-points) and 20 s (1,600 k-points) on 16 vCPUs (Intel Xeon).", "r²SCAN single point (10 atoms, 675 k-points): 46 s on 4 vCPUs (Intel Xeon).", "Together these used 13 vCPU-minutes."]}}